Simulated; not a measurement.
{"formula": "CuZnGaSe3", "space_group": "Cm", "property": "surface energy and band edges", "of": {"face": "(1 0 0)", "terminations": ["ZnSe, with CuSe at 1.96 Å beneath it as cut", "GaSe, with CuSe at 1.95 Å beneath it as cut"]}, "method": {"name": "r²SCAN on a slab", "program": "dft"}, "notes": ["The cut breaks 4.5 Ga–Se (2.42 Å) and 4.5 Zn–Se (2.49 Å) bonds per nm², for the two new faces together.", "The slab's two sides differ, so its energy and stress are their means, and any pair of numbers is in the order of the terminations.", "The slab is bare and stoichiometric. A learned potential (PET-OMat) chose its cut.", "The remaining notes are on the crystal's structure and ground state.", "r²SCAN puts Cu's and Ag's filled d levels too high, so such a compound's gap is typically 0.6 to 1.1 eV too narrow, and can close."], "caution": "Some of these results are doubtful; see the notes after them.", "structure": {"cell": {"a": 13.153, "b": 3.971, "c": 5.63, "beta": 115.33}, "sites": [["Cu", "2a", 0, 0, 0], ["Zn", "2a", 0.3358, 0, 0.3422], ["Ga", "2a", 0.6635, 0, 0.6838], ["Se", "2a", 0.1636, 0, 0.4212], ["Se", "2a", 0.4996, 0, 0.763], ["Se", "2a", 0.8347, 0, 0.0857]], "relaxed_in": "r²SCAN", "starting_structure": "a calculated one from the Materials Project", "slab": {"atoms": 24, "thickness_A": 23.8, "surface_cell": {"a": 3.97, "b": 5.63, "gamma": 90.0}}}, "values": {"mean_surface_energy_J_per_m2": null, "ionisation_energy_eV": null, "electron_affinity_eV": null}, "ground_state": {"method": "r²SCAN", "program": "dft", "energy_above_hull_meV_per_atom": 15, "magnetic_order": "none"}, "notes_on_the_results": {"notes": ["As cut, the slab has an electric field inside, from a polar cut or from charge that passes between its sides, and it wasn't relaxed. Another termination of this face needn't have one. Such a field tilts a slab's levels, and makes its energy depend on its thickness. So its figures are unreliable, and none is given as a value."], "on_the_method": {"known_error": "None applies, since it gives no value."}}, "run_times": {"this_property": ["The learned potential PET-OMat, first guess at the structure, which DFT may not use (6 atoms): 8 s on 4 vCPUs (Intel Xeon).", "The learned potential PET-OMat, screening and relaxations of candidate slabs, 5 runs (at most 128 atoms): from 33 s (1 face) to 3.1 min (15 faces) on 16 vCPUs, summing to 6.0 min.", "r²SCAN relaxation in a fixed cell (36 atoms, 8 k-points, cell with vacuum, 4 steps): 4 s on one H100 GPU.", "r²SCAN relaxation in a fixed cell (54 atoms, 8 k-points, cell with vacuum, 5 steps): 95 s on 16 vCPUs (AMD EPYC).", "r²SCAN single point, 18 runs: from 15 s (12 atoms, 140 k-points) to 4.7 min (48 atoms, 56 k-points, cell with vacuum) on 16 vCPUs, summing to 28 min.", "r²SCAN single point, 6 runs: from 19 s (6 atoms, 255 k-points) to 2.4 min (6 atoms, 1,540 k-points) on 4 vCPUs, summing to 5.1 min.", "r²SCAN single point with band energies (54 atoms, 15 k-points, bands at 22 k-points, cell with vacuum): 2.7 min on 16 vCPUs (AMD EPYC).", "r²SCAN single point with band energies, 2 runs (6 atoms, 135 k-points, bands at 1 k-point): 11 to 12 s each on 4 vCPUs (AMD EPYC).", "HSE06 single point with band energies (6 atoms, 135 k-points, bands at 3 k-points): 32 s on 16 vCPUs (AMD EPYC).", "HSE06 single point (36 atoms, 6 k-points, cell with vacuum): 21 min on 16 vCPUs (AMD EPYC).", "Together these used 16 vCPU-hours and 4 s of an H100.", "These runs were for 7 cuts of its faces together."]}}